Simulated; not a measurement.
{"material": "amorphous SiO₂/largely crystalline HfO₂ with an oxide layer of 75% Nb and 25% Ac", "family": "dipole layers between amorphous silica and largely crystalline hafnia", "design": {"dopant": "Ac", "codopant": "Nb", "share": 75}, "added_cations_1e14_per_cm2": {"Ac": 1.81, "Nb": 5.44}, "method": "Learned potentials made this structure. NEP89 quenched the two films, and PET-MAD relaxed them, and then, with every mass set to 25 u, melted the middle of the stack at 5000 K, held it at 3200 K for 4.5 ps, cooled it to 1400 K in 9 ps and then to 100 K, and relaxed it. r²SCAN at 500 eV (PAW, Γ point, dipole correction) then relaxed it for up to 12 steps, towards 0.12 eV/Å. Atoms tagged 0 stayed where the potentials put them, and those tagged 2 moved as one body. The undoped stacks' and crystalline oxides' values were calculated beforehand in the DFT code, with the same PAW files. A threshold shift is the vacuum step of a blank, which is the same stack with a layer of HfO₂, less this stack's.", "check_against_measurements": "This method missed its check: for six elements, differences between mean shifts were 0.32 V off, where 0.25 was allowed and predicting no change gives 0.44. That supports a large change's direction, and not its size. The other quantities are unchecked. No measured shift was compared for Ac. No measured shift was compared for Nb.", "limits": "There is no silicon channel, gate metal or fixed charge, and the layer was put at the interface by hand. The potentials have no explicit long-range electrostatics. PET-MAD's energies favour large dipoles more than r²SCAN's do, so it probably exaggerates differences between layers. The slab's free faces can set its gap. The melt's height is fixed by an assumed volume for each oxide, which the added thickness mostly repeats.", "note": "This is one small glass. Its step scatters from glass to glass by 0.6 to 1.2 V, depending on the layer, so only the mean of many is a prediction. A state's shares are as the DFT code divides it among the atoms, and another division would give other shares.", "zero_of_the_shifts": "The blank only adds HfO₂ to HfO₂, which should shift nothing, yet its vacuum step lies 0.26 ± 0.05 V from that of the stack with no layer, for an unknown cause. So the zero of these shifts is unsure by about that much, and those from the blank were mostly more negative than the measured ones. This layer's mean shift is negative from the blank and positive from the stack with no layer, so the calculation doesn't show which way it moves a threshold.", "threshold_shift_of_all_cells_V": {"mean": -0.181, "standard_error": 0.074, "cells": 128, "mean_from_the_stack_with_no_layer": 0.084}, "r2SCAN": {"vacuum_step_hafnia_less_silica_eV": -0.487, "slab_gap_eV": 3.206, "highest_filled_state_shares": {"O": 0.95, "Si": 0.0, "Hf": 0.04, "Nb": 0.0, "Ac": 0.0}, "lowest_empty_state_shares": {"O": 0.32, "Si": 0.02, "Hf": 0.01, "Nb": 0.65, "Ac": 0.0}, "threshold_shift_V": -0.52, "largest_force_left_eV_per_angstrom": 0.075, "dopants": {"Ac": {"effective_coordination_number": 7.2, "oxygen_bond_angstrom": 2.574, "share_of_its_oxygens_on_Si": 0.19, "share_of_its_oxygens_on_Hf": 0.62}, "Nb": {"effective_coordination_number": 4.58, "oxygen_bond_angstrom": 1.917, "share_of_its_oxygens_on_Si": 0.32, "share_of_its_oxygens_on_Hf": 0.36}}, "Si_O_Si_bridges": 43, "oxygens_on_one_Si": 10, "O_O_bonds": 0}, "structure_from_the_learned_potentials": {"cell_angstrom": [10.5, 10.5, 30.0], "elements": "O Si O Si O O O O O O Si O Si O O O O Si O Si O O O Si O O Si O O O O Si Si Si O O Si O Si O O O O O O O Si Si Si O Si O Si Si O Si O O O O Si O Si Si O O O O O O Si O O Hf O O Hf Hf Hf Hf O Hf O O Hf O Hf Hf Hf Hf O Hf O O O Hf O O Hf Hf O O O O O O O O O O O Hf Hf O O O O O Hf O Hf Hf O Hf Hf O O O Hf O O O O O O O Hf O O O O O O O Nb O O O O Nb Ac O O Nb Ac Nb O O O O O O O O Nb O O O O Nb", "tags": "01110011101001001010010001100110000011100011000111010000011110111111101121121222211212222111122112211222212212121121222121121112222112111112121111111111111111111111111111", "positions_angstrom": [[3.092, 1.121, 7.697], [7.78, 0.5, 11.522], [5.37, 6.144, 9.786], [5.574, 9.242, 11.033], [2.183, 6.984, 5.906], [3.866, 6.94, 7.946], [1.856, 2.273, 9.638], [10.031, 8.011, 10.026], [2.3, 0.937, 11.844], [9.058, 6.115, 8.615], [2.456, 9.975, 11.103], [5.565, 9.463, 7.539], [1.804, 0.98, 8.662], [0.322, 5.472, 10.375], [3.583, 2.873, 5.883], [0.832, 9.074, 6.544], [8.971, 3.403, 11.182], [8.568, 6.41, 7.105], [1.821, 10.159, 9.619], [7.041, 9.083, 8.1], [3.903, 4.361, 8.18], [5.191, 10.205, 18.771], [1.005, 6.893, 8.217], [4.42, 4.039, 6.666], [9.868, 6.897, 6.215], [6.31, 5.279, 12.123], [6.701, 5.714, 10.614], [9.535, 0.22, 5.536], [8.294, 2.97, 8.166], [8.407, 3.832, 13.983], [4.023, 9.626, 10.807], [8.001, 0.454, 6.069], [0.483, 0.132, 6.271], [3.167, 1.306, 6.092], [6.786, 10.088, 5.331], [8.024, 4.979, 6.482], [1.669, 5.229, 11.245], [4.294, 9.834, 15.271], [8.952, 8.046, 11.232], [7.524, 7.674, 7.346], [7.779, 2.079, 5.89], [0.487, 0.898, 7.718], [6.562, 9.037, 9.712], [9.796, 7.708, 12.58], [7.997, 10.326, 7.598], [5.934, 3.531, 6.872], [3.774, 6.914, 6.302], [8.049, 3.035, 9.807], [2.444, 2.409, 11.144], [1.7, 8.855, 11.994], [7.532, 3.424, 6.814], [1.134, 7.711, 14.445], [3.947, 5.738, 9.053], [5.308, 9.598, 5.942], [4.627, 8.132, 5.59], [0.841, 7.464, 6.694], [4.285, 0.281, 5.524], [7.712, 6.624, 19.09], [4.029, 2.784, 11.298], [8.561, 9.606, 11.339], [8.275, 2.961, 12.61], [4.343, 5.45, 5.838], [10.399, 6.603, 9.33], [3.845, 6.857, 17.738], [7.819, 6.905, 10.895], [1.546, 6.242, 12.503], [1.672, 3.693, 11.767], [2.849, 5.647, 10.215], [8.528, 1.33, 12.735], [1.712, 0.873, 5.459], [0.908, 7.717, 12.871], [6.676, 2.833, 12.294], [3.723, 3.143, 22.662], [5.72, 0.444, 14.687], [0.116, 3.172, 19.001], [8.923, 8.389, 24.617], [3.843, 10.088, 20.529], [10.22, 3.138, 24.245], [2.309, 8.39, 23.144], [4.972, 3.138, 24.246], [6.444, 10.138, 22.855], [6.562, 1.408, 19.338], [6.841, 4.598, 16.894], [8.972, 6.637, 22.659], [9.248, 10.166, 20.492], [8.923, 1.391, 24.617], [10.22, 6.638, 24.245], [10.221, 10.137, 24.246], [7.557, 1.388, 23.141], [1.213, 4.85, 19.44], [2.674, 8.373, 21.008], [3.983, 3.171, 20.486], [3.951, 5.16, 12.688], [8.972, 10.137, 22.659], [3.674, 8.391, 24.62], [6.662, 4.804, 19.161], [5.304, 3.107, 18.796], [3.674, 4.895, 24.621], [2.308, 4.891, 23.145], [3.937, 6.704, 20.623], [10.376, 1.424, 20.891], [0.864, 4.888, 24.667], [3.674, 1.392, 24.619], [8.924, 4.89, 24.618], [1.195, 6.64, 22.856], [2.75, 6.41, 18.914], [8.974, 3.139, 22.658], [6.117, 8.388, 24.665], [2.629, 3.228, 18.969], [6.445, 3.138, 22.856], [2.571, 1.403, 20.978], [4.971, 10.138, 24.246], [1.256, 1.464, 19.369], [7.812, 8.386, 20.982], [6.116, 1.388, 24.668], [9.432, 8.879, 16.495], [1.194, 3.139, 22.858], [1.195, 10.14, 22.857], [7.558, 4.888, 23.141], [7.795, 1.421, 20.988], [2.307, 1.39, 23.145], [9.212, 6.648, 20.523], [10.244, 8.419, 20.367], [7.557, 8.389, 23.142], [6.648, 8.402, 19.234], [1.354, 6.357, 16.699], [7.721, 10.18, 19.097], [3.723, 10.14, 22.661], [4.971, 6.638, 24.245], [6.444, 6.638, 22.854], [3.723, 6.641, 22.661], [5.615, 4.639, 14.473], [5.088, 1.382, 20.703], [0.866, 8.389, 24.669], [10.442, 6.295, 18.924], [10.368, 4.849, 20.947], [9.207, 3.135, 20.57], [5.13, 4.939, 20.559], [7.811, 4.83, 20.923], [0.866, 1.388, 24.669], [7.282, 9.716, 14.64], [6.116, 4.887, 24.667], [3.447, 8.374, 17.334], [5.509, 7.967, 12.054], [4.017, 10.325, 17.149], [2.643, 10.338, 18.895], [3.776, 7.199, 14.33], [2.929, 1.221, 16.816], [10.443, 0.076, 18.804], [7.438, 5.095, 15.224], [0.759, 8.399, 18.054], [4.751, 2.188, 14.069], [5.619, 1.077, 16.568], [2.238, 6.154, 15.168], [4.151, 3.37, 16.411], [5.013, 3.57, 12.732], [2.328, 4.358, 14.97], [7.683, 1.463, 10.19], [6.714, 8.388, 17.128], [6.666, 6.876, 14.53], [7.078, 4.34, 9.835], [6.241, 10.499, 11.913], [7.807, 3.074, 19.045], [8.679, 6.374, 15.71], [7.912, 8.291, 15.768], [5.186, 6.726, 18.67], [3.896, 5.833, 16.519], [2.591, 4.917, 21.012], [5.141, 8.402, 20.607], [5.161, 6.58, 13.342]]}, "structure_after_r2SCAN": {"cell_angstrom": [10.5, 10.5, 30.0], "elements": "O Si O Si O O O O O O Si O Si O O O O Si O Si O O O Si O O Si O O O O Si Si Si O O Si O Si O O O O O O O Si Si Si O Si O Si Si O Si O O O O Si O Si Si O O O O O O Si O O Hf O O Hf Hf Hf Hf O Hf O O Hf O Hf Hf Hf Hf O Hf O O O Hf O O Hf Hf O O O O O O O O O O O Hf Hf O O O O O Hf O Hf Hf O Hf Hf O O O Hf O O O O O O O Hf O O O O O O O Nb O O O O Nb Ac O O Nb Ac Nb O O O O O O O O Nb O O O O Nb", "tags": "01110011101001001010010001100110000011100011000111010000011110111111101121121222211212222111122112211222212212121121222121121112222112111112121111111111111111111111111111", "positions_angstrom": [[3.092, 1.121, 7.697], [7.846, 0.53, 11.474], [5.377, 6.135, 9.778], [5.587, 9.304, 11.008], [2.183, 6.984, 5.906], [3.866, 6.94, 7.946], [1.85, 2.285, 9.619], [10.103, 8.001, 10.044], [2.323, 0.992, 11.838], [9.058, 6.115, 8.615], [2.462, 10.018, 11.133], [5.565, 9.463, 7.539], [1.804, 0.98, 8.662], [0.315, 5.444, 10.363], [3.583, 2.873, 5.883], [0.832, 9.074, 6.544], [9.055, 3.41, 11.09], [8.568, 6.41, 7.105], [1.825, 10.173, 9.639], [7.041, 9.083, 8.1], [3.903, 4.361, 8.18], [5.368, 10.407, 18.458], [1.005, 6.893, 8.217], [4.42, 4.039, 6.666], [9.868, 6.897, 6.215], [6.435, 5.334, 12.096], [6.747, 5.756, 10.577], [9.535, 0.22, 5.536], [8.294, 2.97, 8.166], [8.527, 3.896, 13.856], [4.037, 9.702, 10.818], [8.001, 0.454, 6.069], [0.483, 0.132, 6.271], [3.167, 1.306, 6.092], [6.786, 10.088, 5.331], [8.024, 4.979, 6.482], [1.673, 5.249, 11.23], [4.532, 9.914, 14.921], [9.002, 8.075, 11.224], [7.524, 7.674, 7.346], [7.779, 2.079, 5.89], [0.487, 0.898, 7.718], [6.57, 9.078, 9.697], [9.813, 7.774, 12.603], [7.997, 10.326, 7.598], [5.934, 3.531, 6.872], [3.774, 6.914, 6.302], [8.074, 3.054, 9.787], [2.484, 2.445, 11.107], [1.726, 8.91, 12.067], [7.532, 3.424, 6.814], [1.132, 7.639, 14.505], [3.947, 5.738, 9.053], [5.308, 9.598, 5.942], [4.627, 8.132, 5.59], [0.841, 7.464, 6.694], [4.285, 0.281, 5.524], [7.876, 6.858, 18.791], [4.065, 2.836, 11.173], [8.604, 9.634, 11.271], [8.365, 2.994, 12.528], [4.343, 5.45, 5.838], [10.407, 6.588, 9.332], [4.042, 7.05, 17.446], [7.862, 6.96, 10.834], [1.537, 6.283, 12.464], [1.711, 3.718, 11.747], [2.818, 5.69, 10.173], [8.617, 1.362, 12.662], [1.712, 0.873, 5.459], [0.93, 7.743, 12.915], [6.764, 2.852, 12.22], [3.918, 3.386, 22.332], [5.908, 0.552, 14.34], [0.308, 3.388, 18.642], [9.119, 8.632, 24.286], [4.027, 10.314, 20.205], [10.415, 3.381, 23.914], [2.504, 8.634, 22.814], [5.167, 3.382, 23.916], [6.639, 10.382, 22.524], [6.759, 1.639, 19.056], [6.991, 4.806, 16.678], [9.168, 6.881, 22.328], [9.44, 10.419, 20.165], [9.118, 1.634, 24.286], [10.415, 6.881, 23.914], [10.417, 10.381, 23.915], [7.752, 1.632, 22.811], [1.374, 5.12, 18.932], [2.854, 8.615, 20.691], [4.139, 3.41, 20.157], [4.038, 5.232, 12.467], [9.167, 10.38, 22.329], [3.87, 8.635, 24.29], [6.846, 5.042, 18.899], [5.502, 3.322, 18.516], [3.869, 5.138, 24.29], [2.503, 5.135, 22.815], [4.098, 6.936, 20.312], [10.58, 1.671, 20.56], [1.06, 5.132, 24.336], [3.869, 1.635, 24.289], [9.119, 5.133, 24.287], [1.39, 6.884, 22.525], [2.911, 6.724, 18.608], [9.169, 3.382, 22.328], [6.312, 8.631, 24.334], [2.843, 3.424, 18.576], [6.641, 3.381, 22.526], [2.758, 1.648, 20.636], [5.167, 10.381, 23.915], [1.441, 1.701, 19.033], [8.006, 8.64, 20.66], [6.311, 1.631, 24.337], [9.563, 9.051, 16.228], [1.39, 3.382, 22.527], [1.39, 10.384, 22.526], [7.754, 5.132, 22.811], [7.998, 1.655, 20.673], [2.502, 1.633, 22.815], [9.404, 6.908, 20.194], [10.44, 8.692, 20.06], [7.752, 8.632, 22.811], [6.831, 8.645, 18.933], [1.448, 5.76, 16.719], [7.9, 10.419, 18.776], [3.918, 10.383, 22.331], [5.166, 6.881, 23.914], [6.639, 6.881, 22.524], [3.919, 6.885, 22.33], [5.668, 4.688, 14.33], [5.271, 1.604, 20.393], [1.061, 8.632, 24.338], [10.582, 6.625, 18.588], [10.552, 5.11, 20.52], [9.429, 3.396, 20.237], [5.302, 5.176, 20.255], [8.003, 5.072, 20.623], [1.061, 1.631, 24.338], [7.47, 9.798, 14.323], [6.311, 5.131, 24.336], [3.612, 8.523, 16.94], [5.555, 8.022, 11.99], [4.233, 10.453, 16.809], [2.834, 10.527, 18.562], [3.723, 7.205, 14.179], [3.104, 1.29, 16.43], [10.629, 0.317, 18.465], [7.544, 5.238, 15.002], [0.985, 8.674, 17.748], [4.768, 2.252, 13.866], [5.819, 1.194, 16.229], [2.256, 6.043, 15.124], [4.337, 3.431, 16.235], [5.089, 3.636, 12.604], [2.511, 4.362, 14.622], [7.716, 1.475, 10.142], [6.843, 8.613, 16.835], [6.657, 6.962, 14.439], [7.115, 4.37, 9.807], [6.288, 10.563, 11.876], [8.0, 3.31, 18.75], [8.814, 6.514, 15.375], [8.066, 8.434, 15.5], [5.373, 6.944, 18.356], [3.986, 5.93, 16.313], [2.754, 5.141, 20.626], [5.322, 8.626, 20.294], [5.149, 6.634, 13.26]]}, "run_times": ["melt and quench of 2 cells with the learned potential PET-MAD, 64 runs (170 atoms): 3,037 to 6,193 s each on 4 vCPUs (AMD EPYC, Intel Xeon).", "r²SCAN relaxation, 128 runs (170 atoms): 350 to 2,711 s each on 16 vCPUs (AMD EPYC, Intel Xeon).", "HSE06 single point, 4 runs (170 atoms): 1,071 to 3,193 s each on 16 vCPUs (AMD EPYC, Intel Xeon)."]}